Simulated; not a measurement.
{"formula": "ScPdSi", "space_group": "Pnma", "property": "relaxed structure and formation energy", "method": {"name": "r²SCAN", "program": "dft", "known_error": "On alloys and other crystals with few anions or none in our tests, it missed measured formation enthalpies by 0.05 eV per atom and volumes by 1.5% on average."}, "notes": ["A learned potential took the relaxation's first steps, and DFT finished it. No distortion of lower symmetry was looked for, except any that an order of spins or orbitals brings, so the crystal may be unstable against one.", "The hull is built from a list of measured and predicted phases of these elements, in the same method. Most of those were relaxed by a learned potential and then loosely by DFT, which in a few left the potential's cell as it was.", "In our tests the cohesive energies of 22 transition metals missed by 0.4 eV per atom on average, and a compound carries its elements' errors in proportion.", "The states at the Fermi level are averaged over about 0.1 eV."], "structure": {"cell": {"a": 6.574, "b": 4.069, "c": 7.415}, "sites": [["Sc", "4c", 0.0087, 0.25, 0.1939], ["Pd", "4c", 0.1709, 0.25, 0.5729], ["Si", "4c", 0.2829, 0.25, 0.8928]], "relaxed_in": "r²SCAN", "before_relaxation": {"source": "a calculated one from the Materials Project", "space_group": "Pnma", "cell": {"a": 6.587, "b": 4.069, "c": 7.424}, "sites": [["Sc", "4c", 0.0092, 0.25, 0.1935], ["Pd", "4c", 0.1707, 0.25, 0.5724], ["Si", "4c", 0.2826, 0.25, 0.8923]]}}, "values": {"formation_energy_eV_per_atom": -1.006, "energy_above_hull_meV_per_atom": 0, "cohesive_energy_eV_per_atom": 5.27, "band_gap_eV": 0.0, "states_at_fermi_level_per_eV_per_atom": 0.49, "unenhanced_sommerfeld_coefficient_mJ_per_K2_per_mol_of_atoms": 1.16, "density_g_per_cm3": 6.01, "volume_Å3_per_atom": 16.53, "magnetic_order": "none", "dimensions_of_bonding": 3, "is_polar": false, "nearest_neighbours_Å": {"Pd–Si": 2.45, "Sc–Si": 2.86}, "neighbours": {"Sc": "5 Si (2 at 2.86 and 3 at 2.87 Å), 6 Pd at 2.92 to 3.06 Å and 4 Sc (2 at 3.39 and 2 at 3.52 Å) [1 more Si at 3.40 Å]", "Pd": "4 Si (2 at 2.45, 1 at 2.48 and 1 at 2.56 Å) and 6 Sc at 2.92 to 3.06 Å", "Si": "4 Pd (2 at 2.45, 1 at 2.48 and 1 at 2.56 Å) and 5 Sc (2 at 2.86 and 3 at 2.87 Å)"}, "shortest_distances_of_other_pairs_Å": {"Pd–Pd": 3.22, "Si–Si": 3.85}, "lowest_mixture_of_other_formulas": [{"formula": "Sc5Pd4Si6", "space_group": "Immm", "share_of_atoms": 0.682, "formation_energy_eV_per_atom": -0.992}, {"formula": "Sc2Pd3Si2", "space_group": "Pbam", "share_of_atoms": 0.212, "formation_energy_eV_per_atom": -0.981, "structure_is_by_analogy": true}, {"formula": "Sc3Pd4", "space_group": "R-3", "share_of_atoms": 0.106, "formation_energy_eV_per_atom": -0.918, "structure_is_by_analogy": true}], "energy_above_that_mixture_meV_per_atom": -24}, "measured": ["The measured Debye temperature is 354 K, from the low-temperature heat capacity, on a polycrystal (Shinoda et al., arXiv:2312.06045, 2023).", "The measured superconducting critical temperature is 1.7 K, by resistivity and heat capacity, on a polycrystal (Shinoda et al., arXiv:2312.06045, 2023).", "The measured Sommerfeld coefficient is 4.89 mJ/K² per mole of formula units, from 1.9 to 6 K, from the heat capacity, on a polycrystal (Shinoda et al., arXiv:2312.06045, 2023).", "Measured: Sommerfeld coefficient 1.63 mJ/(K² mol of atoms) (from 1.9 to 6 K, from the heat capacity, on a polycrystal)."], "notes_on_the_results": {"notes": ["The formation energy is relative to hcp Sc (ferromagnetic in r²SCAN, unlike the real metal; the moments lower it by about 40 meV per atom), fcc Pd (ferromagnetic in r²SCAN, unlike the real metal; the moments lower it by about 10 meV per atom) and diamond Si.", "Another structure of this formula, one built by analogy with a form of YPdSi, in space group Pmmn, lies 4 meV per atom below the crystal, which counts as a tie, and has nearly the same volume.", "No lower state came from starting with parallel or opposed spins."]}, "run_times": {"relaxation_and_ground_state": ["r²SCAN single point, 9 runs (12 atoms): from 15 s (168 k-points, light settings) to 1.9 min (168 k-points, spin-polarised, light settings) on 4 vCPUs (AMD EPYC), summing to 8.2 min.", "r²SCAN single point, 3 runs (spin-polarised, light settings): from 13 s (12 atoms, 168 k-points) to 45 s (24 atoms, 96 k-points) on 16 vCPUs, summing to 79 s.", "r²SCAN relaxation (12 atoms, 200 k-points, 7 steps): 18 s on 16 vCPUs (AMD EPYC).", "r²SCAN single point with band energies (12 atoms, 224 k-points, bands at 204 k-points): 24 s on 16 vCPUs (Intel Xeon).", "Together these used 65 vCPU-minutes."]}}